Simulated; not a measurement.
{"material": "amorphous Ba₄₅Te₅₅ oxide", "nominal_atomic_percent": {"Ba": 17.65, "O": 60.78, "Te": 21.57}, "how_its_cells_were_made": "The learned potential PET-MAD-S 1.6 cooled 6 melts of about 102 atoms (starting temperature 3600 to 3900 K) at 78 to 86 K/ps, with its pressure corrected to DFT's, to 45% of their starting temperature, and then to 300 K in a few ps. VASP, in r²SCAN+rVV10 without spin, then relaxed each glass's atoms and volume at 0 K. Springs kept the hot anions from pairing. So fast a quench leaves more disorder than a real glass has, and the composition may really crystallise or unmix.", "cell": "Number 2 of 6. One cell's values scatter about the glass's.", "atoms_in_the_cell": {"Ba": 18, "O": 62, "Te": 22}, "structure": {"method": "A learned potential's quench, last relaxed in r²SCAN+rVV10 by our DFT code.", "cubic_cell_side_angstrom": 12.589, "positions_angstrom": {"Ba": [[12.41, 4.11, 7.79], [6.01, 10.78, 12.14], [4.69, 1.11, 1.83], [3.48, 8.44, 10.11], [11.21, 9.32, 3.06], [0.28, 0.05, 5.14], [0.09, 2.0, 1.48], [6.62, 5.22, 8.7], [0.28, 0.31, 9.43], [9.26, 1.16, 8.09], [0.22, 8.32, 7.38], [9.92, 11.81, 11.94], [5.86, 5.72, 4.29], [6.54, 2.12, 10.79], [2.92, 7.16, 1.67], [2.74, 3.71, 11.73], [7.37, 8.93, 2.67], [9.34, 6.69, 6.05]], "O": [[4.35, 8.47, 7.44], [6.56, 7.05, 6.43], [10.6, 11.42, 5.15], [9.76, 3.84, 2.68], [4.8, 8.18, 3.37], [4.33, 5.72, 12.56], [11.15, 9.06, 10.08], [12.56, 11.27, 11.39], [3.3, 5.36, 3.56], [10.46, 9.19, 7.35], [10.52, 11.63, 9.06], [2.76, 9.74, 2.5], [6.01, 9.7, 5.34], [0.2, 11.26, 2.9], [4.76, 0.87, 9.06], [4.75, 0.42, 11.82], [1.54, 10.23, 5.96], [2.24, 0.8, 0.05], [2.63, 2.99, 2.05], [3.3, 10.66, 12.14], [11.03, 6.44, 2.58], [5.41, 10.83, 2.69], [1.28, 6.16, 5.98], [4.81, 10.75, 9.65], [7.44, 0.2, 0.81], [5.17, 4.11, 6.49], [5.26, 3.14, 0.21], [10.15, 0.75, 1.5], [11.24, 2.38, 9.26], [1.67, 6.62, 11.88], [6.09, 8.29, 10.8], [12.17, 2.41, 3.95], [11.4, 9.35, 0.38], [7.2, 12.2, 9.81], [8.33, 6.35, 3.36], [2.6, 12.51, 2.96], [2.31, 6.74, 8.45], [2.15, 2.27, 9.44], [6.76, 7.21, 0.73], [6.86, 4.97, 11.41], [9.11, 1.62, 10.76], [11.17, 1.96, 6.44], [2.45, 4.17, 7.44], [8.54, 7.13, 8.77], [11.7, 1.47, 11.72], [11.64, 7.42, 5.06], [9.25, 4.5, 9.23], [11.12, 6.31, 8.11], [1.82, 10.18, 8.77], [8.54, 11.05, 7.24], [8.88, 11.11, 2.59], [0.82, 7.53, 3.04], [7.73, 4.12, 5.59], [7.05, 2.57, 7.89], [8.17, 9.39, 12.45], [4.89, 3.07, 3.71], [4.51, 3.66, 9.46], [12.55, 4.78, 10.49], [1.83, 0.05, 7.3], [8.92, 9.18, 4.84], [0.47, 4.46, 0.62], [10.96, 4.57, 5.43]], "Te": [[12.56, 6.2, 4.0], [6.49, 2.83, 6.1], [4.28, 9.92, 3.88], [3.07, 12.34, 11.32], [8.55, 0.35, 2.32], [8.82, 10.99, 5.3], [2.65, 10.95, 7.27], [3.56, 2.59, 8.26], [9.6, 10.03, 8.73], [1.75, 11.27, 1.87], [12.57, 5.83, 12.04], [3.06, 3.52, 3.78], [10.58, 2.77, 10.97], [7.61, 7.73, 11.72], [5.79, 11.94, 8.61], [9.96, 6.2, 9.57], [9.43, 5.53, 2.07], [10.57, 2.83, 4.84], [6.13, 8.78, 7.0], [2.91, 5.95, 6.9], [5.93, 4.91, 0.45], [12.45, 9.42, 11.44]]}}, "density": {"method": "The volume that VASP's r²SCAN+rVV10 gave after the learned potential's quench.", "known_error": "It was 4% from the measured density (root mean square) in 45 oxide glasses and dense films.", "g_per_cm3": 5.22}, "thermal_conductivity": {"method": "Calculated by the harmonic theory of Allen and Feldman, in r²SCAN+rVV10 without spin, by our plane-wave PAW DFT code. That relaxed the cell's atoms again at its volume, to 0.003 eV/Å, and found its force constants by perturbation theory, at 500 eV and Γ. They were interpolated to 4×4×4 wavevectors, with the long-ranged forces of the Born charges. A mode's diffusivity sums its couplings to the others by the heat flux, and we gave that sum's delta function a Gaussian's standard deviation of 0.64 meV, which is four spacings of the lower half of the modes. The modes have Bose–Einstein statistics, and the structure is frozen at every temperature. Anharmonicity, the long free paths of sound waves, any electrons' heat and a film's interfaces are left out.", "known_error": "It usually reads low, and it failed its check on films. For about 55 bulk oxide glasses at room temperature, it gave a median 0.8 of the measured value, and 0.65 to 1.1 for eight in ten. About a quarter of those were measured as diffusivities, which we multiplied by our own heat capacities. For 19 oxide and nitride films the median was 0.8 too, but that range was 0.5 to 1.6, and it predicted the changes between one laboratory's films no better than assuming none. In–Zn and In–Ga–Zn oxides read 0.45 to 0.75, and no oxide of Hf or Zr could be checked. Other temperatures are nearly unchecked, and the cold values can be much lower still, as Si₃N₄'s was at 100 K.", "cautions": ["Some of these results are doubtful; see the notes after them."], "at_300_k_w_per_m_k": 0.35, "along_x_y_and_z_at_300_k_w_per_m_k": [0.35, 0.363, 0.337], "by_temperature_w_per_m_k": {"100 K": 0.253, "150 K": 0.292, "200 K": 0.318, "250 K": 0.337, "300 K": 0.35, "400 K": 0.368, "500 K": 0.378, "600 K": 0.384}, "notes_on_the_results": {"cautions": ["In this cell, some interpolated modes away from Γ are imaginary, and are left out."]}}, "dielectric_response": {"method": "Perturbation theory in r²SCAN+rVV10 by our DFT code, on a shifted 2×2×2 mesh, with the ions' part from the harmonic modes at Γ. One soft mode can dominate that part in a cell.", "known_error": "These weren't themselves checked against measurements. In 356 oxide cells both constants were a median 2% above those of a method in VASP, whose static constant erred by about 25% against measured oxides. That one was 1.6 to 1.8 times too high for five of nine films with much La or Zr, and only 0.4 to 0.6 of the four highest measured constants, those of Nb₂O₅, SrTa₂O₆, LaLuO₃ and a bismuth borate.", "electronic_dielectric_constant": 3.51, "static_dielectric_constant": 28.1, "mean_born_charges_e": {"Ba": 2.78, "O": -1.88, "Te": 3.02}}, "run_times": ["r²SCAN+rVV10 relaxation, perturbation theory with a field and Allen–Feldman sums in our DFT code (102 atoms): 1,044 s on 16 vCPUs (AMD EPYC)."]}